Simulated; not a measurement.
{"material": "amorphous Ti₀.₉Al₀.₁O₁.₉₅ on Ge", "family": "amorphous insulators on silicon, germanium and other cubic channels", "design": {"channel": "Ge", "host": "Ti", "guest": "Al", "share": 0.1, "nitrogen": 0}, "what": "one cell of amorphous Ti₀.₉Al₀.₁O₁.₉₅", "formula": "Al4Ti32O70", "method": "Quenched from the melt with the learned potential PET-MAD, which also gave the vibrations, and relaxed with its cell in r²SCAN (our DFT code). The gap with vibrations is from one snapshot, so its difference from the gap at rest is noisy. A gap is at Γ. It passes over one filled level for every 20 anions, and up to as many empty ones that are spread over fewer than ten atoms. The number of empty levels that are passed over is 1 in r²SCAN, 1 in HSE06, and in dielectric-dependent PBE0 1 at rest and 2 in the snapshot. So those four gaps may not all end on the same level. With 1 empty level passed over in each, and the same filled ones, the gaps would be 3.33, 4.51, 5.26 and 4.89 eV. Our DFT code is version 0.2.0, and VASP is version 6.6.1, in our patched build r10. PET-MAD gives forces in two ways, as the gradient of its energy and by a quicker direct prediction, which needn't agree with it. This cell was quenched with the gradient, and the glasses in the method's own check against measurements with the direct forces. The optical permittivity is from r²SCAN in VASP.", "check_against_measurements": {"summary": "This method failed its check, against internal photoemission from one group on 12 channels and photoemission from seven groups on silicon. Between channels, a change in the insulator's conduction edge over the channel's valence edge was 0.68 eV off (root mean square), where 0.5 was allowed and predicting no change gives 0.70. A change of insulator was 0.69 eV off for electrons, against 0.64, and 0.87 for holes, against 0.92. Without silica, both were about twice as far off as predicting no change. Against internal photoemission, the conduction edges of insulators other than silica lay 0.5 eV too low on silicon, on average, and 0.5 eV too high on germanium. Barriers for holes were 0.7 eV too high on average, and Al₂O₃'s and HfO₂'s on silicon 0.9 to 2.3 eV too high. Nine of the alloy channels weren't compared, SiGe among them. The channel's gap, which the barrier for electrons subtracts, is unchecked, as are the density, the permittivity and the bonds.", "properties": {}}, "caveats": ["By our own rule, a cell is partly crystallised if its cations' strongest Bragg peak is over half a perfect crystal's. Glassy ones have 0.15 to 0.4 of it, and some lie between.", "The hybrid's gaps of these glasses can miss those of real films by about 2 eV either way. Silica's is 9.9 eV against a measured 8.9 (Afanas'ev and Stesmans, 2000)."], "quench_ps": 14.4, "partly_crystallised": false, "density_g_cm3": 2.999, "optical_permittivity_zz": 4.04, "gap_ev": {"r2scan": 3.332, "hse06": 4.514, "dielectric_dependent_pbe0": 5.259, "dielectric_dependent_pbe0_with_vibrations": 4.942}, "cations": {"Al": {"anions_around": 4.5, "median_bond_angstrom": 1.783}, "Ti": {"anions_around": 5.094, "median_bond_angstrom": 1.896}}, "largest_force_left_ev_angstrom": 0.031, "structure_from_learned_potential": {"lattice_angstrom": [[11.546, 0.0, 0.0], [0.0, 11.546, 0.0], [0.0, 0.0, 11.546]], "sites_fractional": [["O", 0.8094, 0.7778, 0.2885], ["O", 0.8441, 0.8843, 0.9161], ["O", 0.2548, 0.2425, 0.7868], ["O", 0.4262, 0.7621, 0.7625], ["O", 0.8493, 0.6375, 0.8814], ["O", 0.6214, 0.2084, 0.6101], ["Ti", 0.963, 0.4221, 0.9249], ["Ti", 0.8093, 0.6237, 0.7192], ["Ti", 0.792, 0.444, 0.1683], ["Ti", 0.5007, 0.3192, 0.5981], ["Ti", 0.3147, 0.1755, 0.909], ["Ti", 0.9316, 0.8214, 0.3748], ["Ti", 0.5978, 0.9421, 0.2705], ["O", 0.2387, 0.7071, 0.0386], ["O", 0.2381, 0.1714, 0.0597], ["O", 0.2311, 0.0236, 0.8988], ["Ti", 0.7536, 0.1433, 0.6623], ["O", 0.64, 0.4096, 0.2034], ["O", 0.0298, 0.8597, 0.2492], ["Ti", 0.202, 0.6194, 0.9159], ["O", 0.6407, 0.0175, 0.0283], ["O", 0.4032, 0.6747, 0.5364], ["Ti", 0.3915, 0.8121, 0.6059], ["Al", 0.2284, 0.2372, 0.6379], ["O", 0.178, 0.3219, 0.2643], ["O", 0.7584, 0.1189, 0.8115], ["O", 0.4445, 0.6275, 0.1106], ["O", 0.6928, 0.731, 0.6773], ["O", 0.5619, 0.4686, 0.9697], ["Ti", 0.4652, 0.5724, 0.4292], ["Ti", 0.7003, 0.6719, 0.255], ["Ti", 0.0316, 0.3368, 0.3057], ["O", 0.8691, 0.5347, 0.5939], ["Ti", 0.1901, 0.9622, 0.5324], ["O", 0.486, 0.3794, 0.7425], ["O", 0.0837, 0.5165, 0.9352], ["O", 0.3616, 0.2646, 0.5698], ["O", 0.0841, 0.8905, 0.9723], ["Ti", 0.2731, 0.325, 0.1355], ["O", 0.4483, 0.1048, 0.8852], ["O", 0.3304, 0.9001, 0.4728], ["O", 0.3283, 0.5491, 0.8526], ["O", 0.5885, 0.6461, 0.3622], ["Ti", 0.4338, 0.4368, 0.8747], ["O", 0.2519, 0.8838, 0.675], ["O", 0.6116, 0.8041, 0.179], ["O", 0.7865, 0.9811, 0.6212], ["Al", 0.168, 0.0193, 0.0435], ["O", 0.0487, 0.873, 0.5278], ["O", 0.3434, 0.7664, 0.2703], ["Al", 0.7544, 0.0065, 0.9175], ["O", 0.1823, 0.0998, 0.5908], ["O", 0.0399, 0.0641, 0.1196], ["Ti", 0.9349, 0.8799, 0.6369], ["O", 0.9816, 0.1908, 0.2751], ["O", 0.6369, 0.9017, 0.4162], ["O", 0.7207, 0.5992, 0.1127], ["O", 0.2222, 0.925, 0.1532], ["O", 0.0305, 0.9499, 0.7479], ["O", 0.8337, 0.7961, 0.5177], ["Ti", 0.3115, 0.9094, 0.2922], ["O", 0.8332, 0.0987, 0.0286], ["O", 0.9218, 0.9863, 0.379], ["O", 0.4111, 0.3226, 0.2036], ["O", 0.6186, 0.9294, 0.8369], ["O", 0.9917, 0.6672, 0.408], ["Ti", 0.9613, 0.3663, 0.6201], ["Ti", 0.2966, 0.612, 0.1946], ["Ti", 0.5263, 0.3694, 0.1056], ["Ti", 0.6977, 0.1481, 0.1168], ["O", 0.1331, 0.7369, 0.8303], ["O", 0.9787, 0.4079, 0.4459], ["Ti", 0.1092, 0.7752, 0.1256], ["Ti", 0.1632, 0.9012, 0.8146], ["O", 0.6999, 0.5267, 0.7836], ["Ti", 0.9032, 0.55, 0.4347], ["O", 0.0057, 0.2832, 0.9911], ["Ti", 0.0382, 0.0243, 0.2851], ["O", 0.9371, 0.4088, 0.7743], ["O", 0.6104, 0.7002, 0.9225], ["O", 0.982, 0.7157, 0.0501], ["Ti", 0.575, 0.7892, 0.78], ["O", 0.3562, 0.5389, 0.3242], ["O", 0.7953, 0.5411, 0.3159], ["Ti", 0.9578, 0.7844, 0.9106], ["O", 0.4499, 0.9836, 0.2647], ["O", 0.2571, 0.4787, 0.1055], ["O", 0.4474, 0.8683, 0.0012], ["O", 0.5207, 0.4432, 0.5014], ["O", 0.6766, 0.0755, 0.253], ["O", 0.8039, 0.2696, 0.1546], ["O", 0.873, 0.2375, 0.6156], ["Ti", 0.6927, 0.8655, 0.5551], ["O", 0.1727, 0.0074, 0.3673], ["O", 0.5417, 0.8726, 0.6212], ["O", 0.1071, 0.3286, 0.6185], ["Ti", 0.5219, 0.7451, 0.0554], ["Ti", 0.7109, 0.5615, 0.9369], ["Al", 0.5189, 0.9879, 0.9415], ["O", 0.1463, 0.6608, 0.2245], ["O", 0.3779, 0.3278, 0.9769], ["O", 0.5843, 0.2357, 0.0582], ["O", 0.8169, 0.4435, 0.0012], ["O", 0.9246, 0.7519, 0.7252], ["O", 0.9544, 0.4232, 0.2041], ["Ti", 0.9414, 0.1916, 0.0982]]}, "structure_after_r2scan": {"lattice_angstrom": [[11.748, 0.105, -0.205], [0.105, 11.149, 0.091], [-0.205, 0.091, 11.671]], "sites_fractional": [["O", 0.8034, 0.7815, 0.2909], ["O", 0.8501, 0.8791, 0.9078], ["O", 0.2524, 0.2457, 0.7872], ["O", 0.4409, 0.7496, 0.7604], ["O", 0.8601, 0.6156, 0.8898], ["O", 0.6149, 0.1974, 0.6125], ["Ti", 0.9475, 0.4468, 0.9186], ["Ti", 0.8229, 0.6008, 0.7265], ["Ti", 0.7833, 0.441, 0.1691], ["Ti", 0.4925, 0.3101, 0.5993], ["Ti", 0.3147, 0.1733, 0.9076], ["Ti", 0.9284, 0.8265, 0.3725], ["Ti", 0.5812, 0.9444, 0.281], ["O", 0.2434, 0.7216, 0.0498], ["O", 0.237, 0.1783, 0.0542], ["O", 0.2341, 0.0181, 0.9056], ["Ti", 0.7534, 0.143, 0.6631], ["O", 0.6326, 0.4116, 0.202], ["O", 0.0198, 0.8613, 0.2435], ["Ti", 0.2106, 0.6029, 0.947], ["O", 0.6483, 0.0132, 0.0163], ["O", 0.4051, 0.6643, 0.5362], ["Ti", 0.3968, 0.8023, 0.6099], ["Al", 0.2225, 0.2393, 0.6405], ["O", 0.1772, 0.3335, 0.2482], ["O", 0.7629, 0.124, 0.8111], ["O", 0.4491, 0.6271, 0.1089], ["O", 0.7087, 0.7277, 0.6787], ["O", 0.5599, 0.4694, 0.9654], ["Ti", 0.4694, 0.5679, 0.4271], ["Ti", 0.6954, 0.6738, 0.2581], ["Ti", 0.036, 0.3452, 0.3001], ["O", 0.8626, 0.5328, 0.5802], ["Ti", 0.1873, 0.9561, 0.5394], ["O", 0.4822, 0.3815, 0.7377], ["O", 0.0829, 0.5091, 0.9278], ["O", 0.3514, 0.2629, 0.5723], ["O", 0.0823, 0.8941, 0.98], ["Ti", 0.2702, 0.3317, 0.1253], ["O", 0.4479, 0.1069, 0.8774], ["O", 0.3259, 0.8965, 0.4792], ["O", 0.3273, 0.556, 0.8598], ["O", 0.5921, 0.6436, 0.3679], ["Ti", 0.4338, 0.4378, 0.8692], ["O", 0.2545, 0.8742, 0.6803], ["O", 0.6012, 0.8099, 0.1869], ["O", 0.7919, 0.9769, 0.6268], ["Al", 0.1663, 0.0248, 0.0441], ["O", 0.0479, 0.8691, 0.5328], ["O", 0.3578, 0.7718, 0.2753], ["Al", 0.7619, 0.0065, 0.9154], ["O", 0.1754, 0.0982, 0.5963], ["O", 0.0434, 0.079, 0.1168], ["Ti", 0.9387, 0.8695, 0.6401], ["O", 0.9854, 0.1976, 0.2756], ["O", 0.6368, 0.9036, 0.4209], ["O", 0.7109, 0.6062, 0.1137], ["O", 0.2151, 0.9343, 0.1656], ["O", 0.0343, 0.9366, 0.7535], ["O", 0.8384, 0.795, 0.515], ["Ti", 0.3093, 0.9171, 0.3042], ["O", 0.8339, 0.0989, 0.0295], ["O", 0.928, 0.9945, 0.3754], ["O", 0.4063, 0.3237, 0.1951], ["O", 0.6215, 0.9308, 0.8251], ["O", 0.994, 0.669, 0.401], ["Ti", 0.9557, 0.3719, 0.6157], ["Ti", 0.3064, 0.6275, 0.198], ["Ti", 0.5212, 0.3708, 0.1034], ["Ti", 0.6974, 0.1412, 0.1141], ["O", 0.1371, 0.7313, 0.847], ["O", 0.9816, 0.4085, 0.4417], ["Ti", 0.1089, 0.7805, 0.1295], ["Ti", 0.1705, 0.8903, 0.8186], ["O", 0.6964, 0.5267, 0.7853], ["Ti", 0.9022, 0.553, 0.4287], ["O", 0.9841, 0.2951, 0.9811], ["Ti", 0.042, 0.0267, 0.2808], ["O", 0.9206, 0.4371, 0.7635], ["O", 0.6205, 0.7065, 0.9239], ["O", 0.9941, 0.706, 0.0494], ["Ti", 0.5882, 0.7834, 0.7723], ["O", 0.3651, 0.533, 0.3179], ["O", 0.7928, 0.5363, 0.3127], ["Ti", 0.9705, 0.7817, 0.9102], ["O", 0.4366, 0.0024, 0.2803], ["O", 0.2552, 0.4947, 0.0851], ["O", 0.4544, 0.8698, 0.9952], ["O", 0.5203, 0.4309, 0.4986], ["O", 0.6689, 0.0678, 0.2478], ["O", 0.798, 0.2653, 0.1629], ["O", 0.8671, 0.2429, 0.6144], ["Ti", 0.6992, 0.8594, 0.5579], ["O", 0.1695, 0.006, 0.3741], ["O", 0.5451, 0.8614, 0.6148], ["O", 0.1002, 0.3342, 0.6264], ["Ti", 0.5306, 0.7438, 0.0543], ["Ti", 0.7047, 0.5578, 0.9375], ["Al", 0.5265, 0.9867, 0.9293], ["O", 0.1587, 0.6654, 0.2328], ["O", 0.3784, 0.33, 0.972], ["O", 0.5805, 0.2321, 0.0593], ["O", 0.8024, 0.437, 0.007], ["O", 0.9322, 0.7337, 0.7278], ["O", 0.95, 0.4242, 0.1957], ["Ti", 0.9361, 0.2031, 0.0951]]}, "run_times": ["r²SCAN and HSE06 on the channel's crystal in our DFT code (8 atoms): 44 s on 16 vCPUs (Intel Xeon).", "melt and quench of the insulator on the channel with PET-MAD, 10 runs (231 atoms): 935 to 1,271 s each on 16 vCPUs (AMD EPYC).", "r²SCAN relaxation of the stack in our DFT code, 10 runs (231 atoms): 268 to 1,085 s each on 16 vCPUs (AMD EPYC, Intel Xeon).", "melt, quench and vibrations of the glass with PET-MAD, on its energy's gradient, 6 runs (106 atoms): 1,972 to 2,192 s each on 4 vCPUs (Intel Xeon).", "r²SCAN relaxation of the glass in our DFT code, 6 runs (106 atoms): 150 to 600 s each on 16 vCPUs (AMD EPYC).", "levels of the glass in our DFT code, once with HSE06 and twice with dielectric-dependent PBE0, 6 runs (106 atoms): 259 to 404 s each on 16 vCPUs (AMD EPYC)."]}